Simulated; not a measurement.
{"step": "MoO2Br2* + Al* → MoO2Br* + AlBr*", "covered_by": "Al*, 6 in the cell, or 5.4 a nm²", "face": "Mo(321)", "about": "Part of a network of reactions for the thermal atomic layer deposition of Mo on itself. The slab was cut from the crystal at rev-vdW-DF2's lattice (a = 3.149 Å), and is 8.2 Å thick, with its lowest 45% of atoms held. It has narrow (110) terraces, between close-packed steps. In rev-vdW-DF2's tests of this slab with Cl, CO and an adatom, a finer k-mesh than the energies' moved an energy of adsorption by up to 0.02 eV (0.9%), a wider cell (where the site was the same) by 0.010 eV (0.5%), and more held layers by 0.007 eV (0.4%), where the percentages are of those energies' mean size.", "method": "Plane-wave PAW DFT in our DFT code. rev-vdW-DF2 made the structures and vibrations, from starts that learned potentials proposed, and r²SCAN+rVV10, optB88-vdW and RPBE are single points on those structures. optB88-vdW is close kin to rev-vdW-DF2, so their agreement shows little. RPBE has no dispersion, so it binds large fragments too weakly, to the slab and to each other. A star marks what is adsorbed. Energies are electronic, with no zero-point energy unless they say so. PET-MAD ran with D3 dispersion. The slab is Mo66, with its lowest 30 atoms held, in a cell of 1.11 nm² by 25 Å, with a dipole correction. Its k-mesh is 2×2 shifted for structures and 3×3 for energies, which are extrapolated from a Gaussian smearing of 0.2 eV. Each energy had a search for lower electronic states. rev-vdW-DF2's also tested for a magnet, and the other methods have spin only where it found one. In a bond or a structure the slab's atoms are marked (s) and the layer's (l), and z is from the slab's highest atom under the layer alone. Atoms count as bonded within 1.22 times the sum of their covalent radii plus 0.1 Å, and hollows of different stacking aren't told apart. Wavenumbers are with the slab held still, so by the reduced mass the stretch of a bond to one of its atoms is too low, by up to about half where that atom is much the lighter. The layer is held still too, so the stretch of a heavy atom's bond to one of its light atoms can be several times too low. The layer serves as the surface. Its atoms stay near their places in the lowest arrangement found in which all touch the slab, and none of the slab's moves by over about 1.8 Å. Each energy is taken against that layer alone. Whatever the equation names is added to the whole layer. Whether such a layer would form, or last at a process's temperature, isn't tested here. Each reactant and product is at its lowest found, in a cell of its own with the whole layer.", "the_layer_alone_in_rev-vdW-DF2": {"copies_by_their_bonds": {"Al to 6 Mo": 6}, "contacts_of_bonding_length_between_copies": {"Al–Al": 6}}, "search": "The learned potential PET-MAD began 18 scans and 40 guesses with the bonds half made, and refined the lowest. DFT tried 2 of its lowest paths, and a lower one may exist. Moves between sites are taken to be faster than the step.", "known_errors": ["Against 15 barriers of small molecules on Ru, Rh, Ir and NiAl, derived from measurements (three are those of functionals that match molecular beams, one of them RPBE), the mean absolute error was 0.41 eV (46% of the mean size) in rev-vdW-DF2, 0.50 (55%) in r²SCAN+rVV10, 0.35 (39%) in optB88-vdW and 0.16 (18%) in RPBE. On average rev-vdW-DF2 put the 7 from the gas 0.56 eV (77%) too low, the 5 splittings on the surface 0.29 eV (31%) too low and the 3 recombinations 0.28 eV (22%) too high. In rev-vdW-DF2, 29 differences between them of over 0.2 eV (0.87 on average) were 58% off, and 86% had the right sign. So rev-vdW-DF2 missed our pass mark (0.2 eV and 25%, with differences under 50% off and 85% right in sign). RPBE met it. Trends between faces are barely tested. No measured case had a halogen, a precursor or a large ligand, or was on Mo or a silicide.", "In all 26 whole reactions that were checked against tabulated enthalpies (of metal halides, carbonyls and RuO₄), all four methods put the way from the gaseous precursor to the film too far uphill, by a mean 1.6 to 1.9 eV a molecule (47% to 57% of the mean size). Their spread doesn't show this error, and how it's shared among the steps is unknown.", "That check is of clean faces. Among spectators only two values were checked, water's binding among O on Ru and CO's barrier to burning among O on Rh (with 0.44 of a layer, against the measured 0.5), and the mean absolute error was 0.18 eV (20% of the mean size) in rev-vdW-DF2, 0.33 (37%) in r²SCAN+rVV10, 0.18 (21%) in optB88-vdW and 0.27 (30%) in RPBE. These are too few for a pass.", "A lower arrangement may exist. A fragment that is no step's reactant has seldom had such a start.", "Of 161 random states and tops on covered faces, a search twice as long from another seed found one lower by over 0.1 eV for 29 (18%), by 1.12 eV at most, and only a higher one for 25. It found one for 1 of the 2 that had none.", "In 14 random cases with no spin in the narrower cells, VASP's r²SCAN+rVV10 gave the saddles' heights over their two ends within 0.008 eV of this program's on average (1.0% of their mean size), and 0.04 eV at worst."], "outcome": "The top is a saddle that was converged on DFT's forces, with a negative curvature along its mode. DFT relaxations from its two sides gave the structures before and after it. Those could stop at 0.05 eV/Å, so either may be a shelf and no true minimum.", "top_above_the_reactants_eV": {"covered": {"rev-vdW-DF2": 0.32, "r²SCAN+rVV10": 0.4, "optB88-vdW": 0.3, "RPBE": 0.28, "range": "0.12 eV, 37% of their mean size (0.10 eV without RPBE)"}, "clean": {"rev-vdW-DF2": 0.66, "r²SCAN+rVV10": 0.63, "optB88-vdW": 0.68, "RPBE": 0.58}}, "rise_of_the_top_from_the_clean_face_eV": {"rev-vdW-DF2": 1.3, "r²SCAN+rVV10": 1.75, "optB88-vdW": 1.1, "RPBE": 1.46, "range": "0.65 eV, 46% of their mean size (0.65 eV without RPBE)", "signs": "agree"}, "rates": {"about": "By transition-state theory, at kT/h over the highest in free energy of the top and the two sides, with no tunnelling, diffusion or count of equivalent paths. Where two fragments meet, a constant is per site, and is to be multiplied by both coverages. The adsorbate's atoms vibrate harmonically on a rigid slab, with imaginary modes and those under 50 cm⁻¹ raised to that, which understates the entropy of what is loosely bound. They leave out the layer's own vibrations and the entropy of its arrangements. The products apart have no energy here, so no rise to them is counted.", "°C": [200, 300, 400], "forward": {"rev-vdW-DF2_zero_point_change_to_the_top_eV": -0.01, "rev-vdW-DF2_prefactor_over_the_top_at_300_°C_per_s": "3.8e+12", "log10_rate_constant_per_s": {"rev-vdW-DF2": [9.3, 9.9, 10.3], "r²SCAN+rVV10": [8.5, 9.2, 9.7], "optB88-vdW": [9.6, 10.1, 10.5], "RPBE": [9.7, 10.2, 10.6], "range": [1.2, 1.0, 0.9], "range_without_RPBE": [1.1, 0.9, 0.8]}}}, "in_rev-vdW-DF2": {"apart": {"MoO2Br2*": "Mo to 2 Al and 4 Mo; Br to 2 Mo; Br to 1 Mo; O to 2 Al; O to 2 Al and 1 Mo", "Al*": "Al to 1 Al and 4 Mo"}, "along_the_path": {"before": {"eV_against_the_top_on_the_structures_mesh": -0.41, "parting_Mo1–Br2_Å": 2.64, "forming_Br2–Al6_Å": 3.9, "bonded": "Mo to 2 Al and 4 Mo; Br to 2 Mo; Br to 1 Mo; O to 2 Al; O to 2 Al and 1 Mo; Al to 1 Al and 4 Mo"}, "top": {"eV_against_the_top_on_the_structures_mesh": 0.0, "parting_Mo1–Br2_Å": 3.47, "forming_Br2–Al6_Å": 2.84, "bonded": "Mo to 2 Al and 4 Mo; Br to 1 Mo (×2); O to 2 Al; O to 2 Al and 1 Mo; Al to 1 Al and 4 Mo"}, "after": {"eV_against_the_top_on_the_structures_mesh": -0.15, "parting_Mo1–Br2_Å": 4.17, "forming_Br2–Al6_Å": 2.42, "bonded": "Mo to 2 Al and 4 Mo; Br to 1 Mo (×2); O to 2 Al; O to 2 Al and 1 Mo; Al to 1 Al and 4 Mo"}}, "at_the_top": {"bonds_to_the_slab_Å": {"Mo1–Mo(s)": [2.39, 2.75, 2.88, 3.04], "Mo1–Al(l)": [2.82, 3.0], "Br2–Mo(s)": [2.7], "Br3–Mo(s)": [2.66], "O4–Al(l)": [1.81, 1.83], "O5–Al(l)": [1.87, 1.94], "O5–Mo(s)": [2.29], "Al6–Mo(s)": [2.63, 2.66, 2.82, 3.19], "Al6–Al(l)": [2.83]}, "own_bonds_Å": {"Mo1–Br3": 2.56, "Mo1–O4": 2.19, "Mo1–O5": 2.11, "Br2–Al6": 2.84}, "bader_charge_e": -2.91, "bader_charges_e": {"Mo1": 0.77, "Br2": -0.59, "Br3": -0.5, "O4": -1.58, "O5": -1.53, "Al6": 0.53}, "work_function_eV": {"the_layer_alone": 4.58, "with_it": 4.7}, "wavenumbers_cm-1": "74i 52 70 94 102 118 137 141 187 189 218 250 293 299 402 446 477 534", "structure_Å": "Mo1 0.00 0.00 1.43; Br2 3.16 -0.85 2.60; Br3 -0.57 2.20 2.62; O4 -1.82 -0.92 2.23; O5 0.43 -2.07 1.39; Al6 4.10 -3.35 1.63; Mo(s) -0.84 0.38 -0.78; Mo(s) 1.17 -1.54 -0.71; Mo(s) 0.24 2.74 0.15; Mo(s) 2.23 0.91 0.10; Al(l) -1.40 -2.45 1.34; Al(l) -2.96 -0.25 0.97; Mo(s) 4.22 -0.96 0.12; Al(l) 1.02 -3.85 0.93; Mo(s) 5.19 -5.27 -0.67; Mo(s) 3.14 -3.40 -0.82; Mo(s) 6.15 -2.87 0.01; Al(l) 2.98 -5.84 0.90"}}, "notes": ["The equation's Al* is a further atom on the whole layer, which is often bound more weakly than the layer's own, and its coverage isn't the layer's. Handing the same piece to the layer's own atoms is another step, the plain splitting."], "doubts": ["Some of these results are doubtful; see the notes after them."], "notes_on_the_results": {"doubts": ["On PET-MAD 44 of 112 starts of MoO2Br2* broke up, so it may split as it lands. Its state is only the lowest that stayed whole.", "In rev-vdW-DF2 1 of 5 starts of MoO2Br2* on the clean face didn't stay as they were. The lowest of those became MoO2Br* + Br*, 0.12 eV below the given state, which may be short-lived.", "On PET-MAD 83 of 112 starts of MoO2Br2* on the clean face broke up, so it may split as it lands. Its state is only the lowest that stayed whole."]}, "run_times": ["a search for a fragment's layers with the learned potential PET-MAD (90 atoms): 1,869 s on 16 vCPUs (AMD EPYC).", "anneals by molecular dynamics, and relaxations with a learned potential, and not DFT (72 atoms): 137 s on one shared H100.", "relaxations with a learned potential, and not DFT (72 atoms): 1 s on one shared H100.", "rev-vdW-DF2 relaxation of a slab in our DFT code, 3 runs (72 atoms): 75 to 122 s each on 16 vCPUs (AMD EPYC, Intel Xeon).", "rev-vdW-DF2 single point on a slab in our DFT code, with a search for lower electronic states, 3 runs (72 to 78 atoms): 49 to 532 s each on 16 vCPUs (AMD EPYC, Intel Xeon).", "a search for a fragment's poses with the learned potential PET-MAD (77 atoms): 806 s on 16 vCPUs (Intel Xeon).", "a search for a step's saddles with the learned potential PET-MAD (78 atoms): 749 s on 16 vCPUs (AMD EPYC).", "rev-vdW-DF2 search for a saddle and its ends in our DFT code, with the learned potential PET-MAD choosing the steps (78 atoms): 670 s on 16 vCPUs (AMD EPYC).", "r²SCAN+rVV10 single point on a slab in our DFT code, with a search for lower electronic states, 2 runs (72 to 78 atoms): 114 to 236 s each on 16 vCPUs (AMD EPYC, Intel Xeon).", "optB88-vdW single point on a slab in our DFT code, with a search for lower electronic states, 2 runs (72 to 78 atoms): 66 to 128 s each on 16 vCPUs (AMD EPYC, Intel Xeon).", "RPBE single point on a slab in our DFT code, with a search for lower electronic states, 2 runs (72 to 78 atoms): 54 to 60 s each on 16 vCPUs (AMD EPYC, Intel Xeon).", "rev-vdW-DF2 force constants of an adsorbate by finite differences in our DFT code (78 atoms): 1,089 s on 16 vCPUs (Intel Xeon)."]}